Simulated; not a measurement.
{"formula": "Rb2LiAlBi2", "space_group": "Ibam", "property": "orbital make-up of the electronic states", "method": {"name": "r²SCAN+rVV10, with Löwdin's projections of the states", "program": "our DFT code", "known_error": "In our tests on 61 crystals, our DFT code and VASP agreed within 0.05 eV on a centre and 1 point on a share nine times in ten, but another choice of orbitals often changes a share by 10 to 60% of itself, and typically moves a centre by 0.1 eV, or by 0.3 for an early metal's d and 0.7 for a metal's p."}, "notes": ["Our DFT code projects the states on free atoms' orbitals, made orthogonal by Löwdin's method, and our own script averages over energy, so counts and shares are approximate.", "A shell's centre is the mean energy of the middle 80% of its filled states, over all its element's atoms, and its marks are the means around their 10% and 90% points. Its count includes its share of the bonds, so a formally empty shell has one too.", "Energies are from the valence-band top, and states are counted down to −17 eV. A shell may have gaps between its marks, so its centre is a mean and needn't be a level. Weight in a distant band can pull a mark far out, and the centre too.", "The shares of the highest filled and the lowest empty state are means over any states that are degenerate with them. Those within 0.3 eV can differ, since a flatter band nearby can outweigh that state.", "These states are calculated without spin–orbit coupling, which would split Bi 6p and Rb 4p, and could mix or swap the make-up of the band edges.", "The remaining notes are on the crystal's structure and ground state.", "The ground state's two gaps alone don't show whether spin–orbit coupling has inverted the bands.", "Without spin–orbit coupling, the gap in r²SCAN+rVV10 of a compound of Pb, Bi or Po can be far wider than the real one, as it is in PbTe and Bi₂Te₃.", "With spin–orbit coupling a gap in r²SCAN+rVV10 is usually too narrow, unless the bands are inverted, so it needn't be nearer the real one than the gap without."], "caution": "Some of these results are doubtful; see the notes after them.", "structure": {"cell": {"a": 6.965, "b": 16.604, "c": 6.961}, "sites": [["Rb", "8j", 0.2337, 0.1702, 0], ["Li", "4a", 0, 0, 0.25], ["Al", "4b", 0.5, 0, 0.25], ["Bi", "8j", 0.2282, 0.4066, 0]], "relaxed_in": "r²SCAN+rVV10", "starting_structure": "a calculated one, made by putting other elements into a structure from the Materials Project or the Crystallography Open Database and relaxing it with the learned potential PET-OMat"}, "values": {"filled_shells": {"Rb 4p": {"electrons_per_atom": 6.0, "centre_eV": -12.17, "lower_mark_eV": -12.3, "upper_mark_eV": -12.0}, "Al 3p": {"electrons_per_atom": 1.9, "centre_eV": null, "lower_mark_eV": null, "upper_mark_eV": -1.2}, "Bi 6s": {"electrons_per_atom": 1.7, "centre_eV": -10.23, "lower_mark_eV": -11.0, "upper_mark_eV": -7.5}, "Bi 6p": {"electrons_per_atom": 4.2, "centre_eV": -1.52, "lower_mark_eV": -4.0, "upper_mark_eV": -0.3}}, "shares_within_0.3_eV_of_the_valence_band_top_percent": {"Bi 6p": 92, "Al 3p": 1, "the rest": 6}, "shares_within_0.3_eV_of_the_conduction_band_bottom_percent": {"Bi 6p": 23, "Bi 6s": 5, "Al 3p": 3, "the rest": 69}, "shares_of_the_highest_filled_state_percent": {"Bi 6p": 95, "the rest": 5}, "shares_of_the_lowest_empty_state_percent": {"Bi 6s": 28, "Bi 6p": 6, "the rest": 66}}, "ground_state": {"method": "r²SCAN+rVV10", "program": "our DFT code", "energy_above_hull_meV_per_atom": 0, "magnetic_order": "none"}, "notes_on_the_results": {"notes": ["Part of Al 3p lies far down, among the s bands, which pull its lower mark down to −10.4 eV, and can pull its centre too, which comes out at −3.67 eV, so neither is given as a value.", "The highest energy at which Rb 4p holds most of the states is −12.02 eV, and the next band begins 1.00 eV above that.", "The rest of the states lies in shells that aren't named, such as most elements' outer s, or in no orbital, as between the atoms. At the conduction-band bottom it is so large that the named shells are a poor description. Most metals' empty p shells aren't projected on, so their neighbours' counts and shares take in part of that weight."]}, "run_times": {"this_property": ["Our DFT code, r²SCAN+rVV10 single point with density of states (12 atoms, 4×4×4 k-mesh, 9×9×9 k-mesh for the density of states): 37 s on 16 vCPUs (Intel Xeon)."]}}